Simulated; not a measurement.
{"fragment": "CH3NCH2", "formula": "C2H5N", "face": "ε-TaN(10-11)", "about": "Part of a network of reactions for the thermal atomic layer deposition of TaN on itself. The slab was cut from the crystal at rev-vdW-DF2's lattice (a = 5.210, c = 2.913 Å), and is 9.2 Å thick, with its lowest 58% of atoms held and N outermost. In rev-vdW-DF2 it had the lowest surface energy of 12 endings with the film's own formula, of 4 low-index faces that aren't polar, each in its smallest cell. In rev-vdW-DF2's tests of this slab with Cl, CO and an adatom, a finer k-mesh than the energies' moved an energy of adsorption by up to 0.02 eV (0.7%), a wider cell (where the site was the same) by 0.006 eV (0.3%), and more held layers by 0.03 eV (1.1%), where the percentages are of those energies' mean size. Vibrations are taken on a rigid slab, so by the reduced mass the stretch of a bond to one of its N, other than H's, can be a quarter or more too low. The film is taken to be this form of the crystal, though it may grow in another, or be amorphous.", "method": "Plane-wave PAW DFT. rev-vdW-DF2 made the structures and vibrations, from starts that learned potentials proposed, and r²SCAN+rVV10, optB88-vdW and RPBE are single points on those structures. optB88-vdW is close kin to rev-vdW-DF2, so their agreement shows little, and RPBE has no dispersion, so it binds large fragments too weakly. A star marks what is adsorbed. Each fragment is alone in its cell on a clean face, where a film that grows is crowded and rough. Energies are electronic, with no zero-point energy unless they say so. The slab is Ta48N48, with its lowest 56 atoms held, in a cell of 1.12 nm² by 25 Å, with a dipole correction. Its k-mesh is 2×2 shifted for structures and 3×3 shifted for energies, which are extrapolated from a Gaussian smearing of 0.2 eV. Each energy had a search for lower electronic states. rev-vdW-DF2's also tested for a magnet, and the other methods have spin only where it found one. Free molecules and solids were relaxed in rev-vdW-DF2 too, in cells and meshes of their own, and each method has one cutoff for them and the slab. Atoms count as bonded within 1.22 times the sum of their covalent radii plus 0.1 Å, and hollows of different stacking aren't told apart. Wavenumbers are with the slab held still, so by the reduced mass the stretch of a bond to one of its atoms is too low, by up to about half where that atom is much the lighter.", "search": "The learned potential PET-MAD relaxed 112 starts, which were made by docking it at random sites. It then tried 64 changes to the lowest. Another learned potential relaxed 144 more starts. DFT relaxed 4 of the proposed structures.", "known_errors": ["Against 9 binding energies of H, O and small molecules on Ru, Rh and Ir, derived from measurements, the mean absolute error was 0.33 eV (29% of the mean size) in rev-vdW-DF2, 0.49 (43%) in r²SCAN+rVV10, 0.33 (29%) in optB88-vdW and 0.29 (25%) in RPBE. In rev-vdW-DF2, all of them were too strong. RPBE's error is mostly that of NH₃ and two alkanes, which it binds too weakly or not at all. In rev-vdW-DF2, 7 differences between them of over 0.2 eV (0.61 on average) were 25% off, and 100% had the right sign. So rev-vdW-DF2 missed our pass mark (0.2 eV and 25%, with differences under 50% off and 85% right in sign). Trends between faces are barely tested. No measured case had a halogen, a precursor or a large ligand, or was on Mo or a compound.", "A random 75 early fragments were searched again, about three times as hard and from another seed. In rev-vdW-DF2 that found a state over 0.1 eV lower (3% of a mean formation energy) in 6 of them, by at most 0.8 eV. The larger ones among them had had about 50 to 65 starts on PET-MAD, where later ones have 112."], "first_starts_that_became_something_else_on_PET-MAD": {"CH2NCH2* + H*": 2}, "adsorption_energy_eV": {"reaction": "CH3NCH2(g) → CH3NCH2*", "rev-vdW-DF2": -3.26, "r²SCAN+rVV10": -3.58, "optB88-vdW": -3.27, "RPBE": -2.18, "range": "1.40 eV, 46% of their mean size (0.32 eV without RPBE)", "signs": "agree"}, "formation_energy_eV": {"reaction": "2 CH4(g) + NH3(g) → CH3NCH2* + 3 H2(g)", "rev-vdW-DF2": -0.15, "r²SCAN+rVV10": -0.09, "optB88-vdW": -0.22, "RPBE": 1.13, "range": "1.35 eV, 340% of their mean size (0.13 eV without RPBE)", "signs": "differ, but only by RPBE's"}, "desorption": {"about": "Whole, by detailed balance with an ideal gas, assuming that every collision sticks with no barrier, on 15 sites a nm². It may react sooner. The adsorbate's atoms vibrate harmonically on a rigid slab, with imaginary modes and those under 50 cm⁻¹ raised to that, which understates the entropy of what is loosely bound.", "°C": [200, 300, 400], "rev-vdW-DF2_zero_point_change_on_adsorbing_eV": 0.05, "free_energy_of_adsorption_at_10_Pa_eV": {"rev-vdW-DF2": [-1.89, -1.61, -1.34], "r²SCAN+rVV10": [-2.21, -1.94, -1.66], "optB88-vdW": [-1.9, -1.62, -1.35], "RPBE": [-0.81, -0.54, -0.27]}, "log10_rate_constant_per_s": {"rev-vdW-DF2": [-16.0, -10.1, -6.0], "r²SCAN+rVV10": [-19.5, -13.0, -8.4], "optB88-vdW": [-16.1, -10.2, -6.1], "RPBE": [-4.6, -0.7, 2.0], "range": [14.9, 12.3, 10.4], "range_without_RPBE": [3.5, 2.9, 2.4]}}, "in_rev-vdW-DF2": {"bonded": "C to 2 Ta; N to 2 Ta", "bonds_to_the_slab_Å": {"C1–Ta(s)": [2.26, 2.49], "N4–Ta(s)": [2.14, 2.35]}, "own_bonds_Å": {"C1–H2": 1.11, "C1–H3": 1.1, "C1–N4": 1.46, "N4–C5": 1.47, "C5–H6": 1.1, "C5–H7": 1.1, "C5–H8": 1.1}, "bader_charge_e": -0.92, "bader_charges_e": {"C1": -0.18, "H2": 0.02, "H3": 0.06, "N4": -1.17, "C5": 0.33, "H6": -0.01, "H7": 0.0, "H8": 0.04}, "work_function_eV": {"clean": 4.28, "with_it": 3.96}, "d_band_centre_of_the_bonded_atoms_when_clean_eV": 0.94, "largest_move_of_a_slab_atom_Å": 0.13, "wavenumbers_cm-1": "111 154 200 243 296 367 408 507 571 881 1018 1060 1111 1135 1158 1381 1400 1429 1449 2897 2904 2954 2964 3026", "poses_and_their_eV_above_it_on_the_structures_mesh": [["C to 2 Ta; N to 2 Ta", 0.0], ["C to 2 Ta; N to 2 Ta", 0.07]], "structure_Å": "C1 0.00 0.00 0.93; H2 0.56 0.57 1.69; H3 0.20 -1.07 1.09; N4 -1.41 0.36 0.87; C5 -2.04 0.77 2.13; H6 -1.35 1.40 2.72; H7 -2.32 -0.11 2.74; H8 -2.96 1.34 1.91; Ta(s) 0.87 -0.90 -1.23; Ta(s) -0.45 1.68 -0.51; Ta(s) -2.59 -0.84 -0.76"}, "run_times": ["a search for a fragment's poses with the learned potential PET-MAD (104 atoms): 801 s on 16 vCPUs (Intel Xeon).", "relaxations with a learned potential, and not DFT (104 atoms): 29 s on one shared H100.", "rev-vdW-DF2 relaxation of a slab, 5 runs (96 to 104 atoms): 72 to 356 s each on 16 vCPUs (AMD EPYC, Intel Xeon).", "rev-vdW-DF2 single point on a slab, with a search for lower electronic states, 3 runs (96 to 104 atoms): 51 to 1,270 s each on 16 vCPUs (AMD EPYC, Intel Xeon).", "r²SCAN+rVV10 single point on a slab, with a search for lower electronic states, 2 runs (96 to 104 atoms): 283 to 514 s each on 16 vCPUs (AMD EPYC, Intel Xeon).", "optB88-vdW single point on a slab, with a search for lower electronic states, 2 runs (96 to 104 atoms): 78 to 95 s each on 16 vCPUs (AMD EPYC).", "RPBE single point on a slab, with a search for lower electronic states, 2 runs (96 to 104 atoms): 141 to 153 s each on 16 vCPUs (Intel Xeon).", "rev-vdW-DF2 force constants of an adsorbate by finite differences in the DFT code, 2 runs (104 atoms): 676 to 1,418 s each on 16 vCPUs (AMD EPYC, Intel Xeon)."]}